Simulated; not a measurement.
{"formula": "TiAgAu", "space_group": "P4/nmm", "property": "plasma frequency and Fermi velocity", "method": {"name": "r²SCAN", "program": "The DFT code and BoltzTraP2 26.3.1", "known_error": "In our tests on 28 metals, its plasma frequencies missed the measured ones by 13% in the median and were mostly too high, most of all in the magnets Fe and FeSn, at 1.7 and 2.6 times the measured."}, "notes": ["BoltzTraP2 interpolated the bands from 480 irreducible k-points. The sums over the Fermi surface are at 300 K, without spin–orbit coupling. The plasma frequency is Drude's, unscreened. All electrons are taken to have one mean free path λ, which isn't calculated. Correlations that make electrons heavier are left out."], "structure": {"origin_choice": 2, "cell": {"a": 3.304, "c": 9.347}, "sites": [["Ti", "2c", 0.25, 0.25, 0.0873], ["Ag", "2c", 0.25, 0.25, 0.4171], ["Au", "2c", 0.25, 0.25, 0.761]], "relaxed_in": "r²SCAN", "starting_structure": "a calculated one from the Alexandria database"}, "values": {"plasma_frequency_eV": 4.23, "rms_fermi_velocity_1e5_m_per_s": 5.02, "resistivity_times_mean_free_path_1e-16_ohm_m2": 14.8, "lowest_plasma_frequency_eV": 2.9, "highest_plasma_frequency_eV": 4.76, "resistivity_times_mean_free_path_along_best_axis_1e-16_ohm_m2": 11.9, "resistivity_times_mean_free_path_along_worst_axis_1e-16_ohm_m2": 28.2}, "ground_state": {"method": "r²SCAN", "program": "dft", "energy_above_hull_meV_per_atom": 50, "magnetic_order": "none"}, "notes_on_the_results": {"notes": ["The plasma frequency is 4.76 eV in the ab plane and 2.90 along c, with a root mean square of 4.23. On their own k-mesh, these sums have 0.46 states per eV and atom at the Fermi level.", "The resistivity times λ is 11.9 × 10⁻¹⁶ Ω m² in the ab plane and 28.2 along c, with a harmonic mean of 14.8."]}, "run_times": {"this_property": ["r²SCAN single point with band energies, 4 runs (6 atoms, 432 k-points): from 11 s (bands at 84 k-points) to 24 s (bands at 320 k-points) on 4 vCPUs (AMD EPYC), summing to 74 s.", "r²SCAN single point with band energies (6 atoms, 432 k-points, bands at 480 k-points): 14 s on 16 vCPUs (Intel Xeon).", "BoltzTraP2, band interpolation and Boltzmann transport, 3 runs (6 atoms, 4 bands): from 4 s (84 irreducible k-points) to 6 s (480 irreducible k-points) on 4 vCPUs (AMD EPYC), summing to 14 s.", "Together these used 9.6 vCPU-minutes."]}}